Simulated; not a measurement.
{"formula": "SrCu2S2", "space_group": "Pnma", "property": "band gap under pressure", "method": {"name": "r²SCAN, from cells of slightly less and more volume with the shape and atoms relaxed, at 0 K", "program": "our DFT code", "known_error": "In our tests of r²SCAN on nine mostly stiff crystals without moments, the gap's dE/d ln V was on average 1.0 eV from the measured one and its dE/dP 7 meV per GPa, though a soft crystal's error per GPa can be many times that."}, "notes": ["The remaining notes are on the crystal's structure and ground state.", "r²SCAN puts Cu's and Ag's filled d levels too high, so such a compound's gap is typically 0.6 to 1.1 eV too narrow, and can close."], "values": {"gap_slope_with_pressure_meV_per_GPa": 39.0, "gap_slope_with_log_volume_eV": -3.09, "least_direct_gap_slope_with_log_volume_eV": -3.09, "hydrostatic_bulk_modulus_GPa": 79.2}, "structure": {"cell": {"a": 9.212, "b": 3.893, "c": 10.034}, "sites": [["Sr", "4c", 0.249, 0.25, 0.1843], ["Cu", "4c", 0.0536, 0.25, 0.9005], ["Cu", "4c", 0.0757, 0.25, 0.4557], ["S", "4c", 0.3298, 0.25, 0.4692], ["S", "4c", 0.4812, 0.25, 0.8228]], "relaxed_in": "r²SCAN", "starting_structure": "a calculated one from the Open Quantum Materials Database"}, "ground_state": {"method": "r²SCAN", "program": "our DFT code", "energy_above_hull_meV_per_atom": 12, "band_gap_eV": 1.19, "magnetic_order": "none"}, "notes_on_the_results": {"notes": ["With 2% less and more volume (steps of 0.02 in ln V), and the shape and atoms relaxed, the pressure changes by +1.66 and −1.51 GPa, which is a bulk modulus of 79.2 GPa. Each 1% of volume changes a by 0.39%, b by 0.34% and c by 0.27%.", "The r²SCAN gap changes by +61 meV when squeezed and by −63 meV when stretched, so dE/d ln V is −3.09 eV and dE/dP is 39.0 meV per GPa.", "The gap stays direct, so the least direct gap has nearly the same slope.", "The remaining notes are on the crystal's structure and ground state.", "An estimate puts this formula's other structure higher. It rests on a stored DFT result in VASP's r²SCAN+rVV10, shifted by a fit to the scale of our DFT code's r²SCAN. Only the shift depends on a structure that a learned potential relaxed."]}, "run_times": {"this_property": ["Our DFT code, r²SCAN relaxation in a fixed cell, 6 runs (20 atoms, 108 k-points): from 15 s to 53 s (both of those: 2 steps) on 16 vCPUs, summing to 2.7 min.", "Our DFT code, r²SCAN single point with band energies, 3 runs (20 atoms, 36 k-points): from 11 s (bands at 56 k-points) to 28 s (bands at 39 k-points) on 16 vCPUs, summing to 50 s.", "Together these used 56 vCPU-minutes."]}}